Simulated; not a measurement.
{"formula": "Ca3ZnAl", "space_group": "Cmcm", "property": "electric field gradients and quadrupole couplings", "method": {"name": "r²SCAN", "program": "dft", "known_error": "In our tests on 74 crystals, 83 quadrupole couplings of various elements lay typically 10% from the measured ones, and within 25% four times in five, though small ones can be far off."}, "notes": ["The gradients are for atoms at rest. Vzz is the tensor's principal value of largest size. A coupling is the size of eQVzz/h, for the isotope's tabulated quadrupole moment Q (Stone, IAEA, INDC(NDS)-0833, 2021). A site's number counts its element's sites in the structure's order."], "caution": "Some of these results are doubtful; see the notes after them.", "structure": {"cell": {"a": 5.276, "b": 20.56, "c": 5.282}, "sites": [["Ca", "4c", 0, 0.0739, 0.25], ["Ca", "4c", 0, 0.2496, 0.25], ["Ca", "4c", 0, 0.425, 0.25], ["Zn", "4c", 0, 0.661, 0.25], ["Al", "4c", 0, 0.8396, 0.25]], "relaxed_in": "r²SCAN", "starting_structure": "a calculated one from the Alexandria database"}, "values": {"sites": {"Ca1": {"Vzz_1e21_V_per_m2": -0.68, "asymmetry": 0.17, "isotope": "43Ca", "quadrupole_coupling_size_MHz": 0.67, "highest_NQR_line_MHz": 0.143}, "Ca2": {"Vzz_1e21_V_per_m2": 0.3, "asymmetry": 0.04, "isotope": "43Ca", "quadrupole_coupling_size_MHz": 0.293, "highest_NQR_line_MHz": 0.063}, "Ca3": {"Vzz_1e21_V_per_m2": 0.6, "asymmetry": 0.63, "isotope": "43Ca", "quadrupole_coupling_size_MHz": 0.588, "highest_NQR_line_MHz": 0.121}, "Zn": {"Vzz_1e21_V_per_m2": -0.35, "asymmetry": 0.1, "isotope": "67Zn", "quadrupole_coupling_size_MHz": 1.03, "highest_NQR_line_MHz": 0.308}, "Al": {"Vzz_1e21_V_per_m2": 0.23, "asymmetry": 0.22, "Vzz_axis": "along b", "isotope": "27Al", "quadrupole_coupling_size_MHz": 0.817, "highest_NQR_line_MHz": 0.243}}}, "ground_state": {"method": "r²SCAN", "program": "dft", "energy_above_hull_meV_per_atom": 41, "magnetic_order": "none"}, "notes_on_the_results": {"notes": ["At Al, a coarser mesh of k-points changes the gradient by 5%.", "By Löwdin's projections, Al's p orbital along the axis of Vzz holds 0.97 electrons, and the two across it 0.97 each on average. These counts move charge from anions to cations, so they compare only between sites with like neighbours, and to about 0.03 electron. In our tests an imbalance of under 0.2 electron followed the gradient poorly.", "At Ca1, Ca2, Ca3 and Zn, a coarser mesh of k-points may change the gradient by up to a quarter, or by 0.04 × 10²¹ V/m² where it is small."]}, "run_times": {"this_property": ["r²SCAN single point with electric field gradients, 2 runs (10 atoms): 12 s (672 k-points) and 20 s (1,440 k-points) on 16 vCPUs (AMD EPYC).", "r²SCAN single point (10 atoms, 320 k-points): 27 s on 4 vCPUs (AMD EPYC).", "Together these used 10 vCPU-minutes."]}}